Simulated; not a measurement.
{"formula": "DyAsO4", "space_group": "I4_1/amd", "property": "Seebeck coefficient against doping and temperature", "of": {"carriers": "holes"}, "method": {"name": "Boltzmann equation at a constant relaxation time, on HSE06's bands without spin–orbit coupling, as our own script fitted them to its levels and r²SCAN's", "program": "Our DFT code and BoltzTraP2 26.3.1", "known_error": "In our only tests with gaps over 1 eV in r²SCAN, on three oxides and TiCoSb, whose gaps reach 2.2 eV, it fell short of all 14 measured coefficients, typically by a third. Those tests were with spin–orbit coupling."}, "notes": ["BoltzTraP2 interpolated the bands from 128 k-points that symmetry leaves distinct, and misses further points near the edges by about 1 meV.", "Each mass is that of one parabolic band with as many holes and the same conductivity or Seebeck coefficient.", "The values without an axis are for grains of all orientations side by side.", "While one sign of carrier conducts, the coefficient depends on how the relaxation time changes with energy, and not on its length. The second set of values has scattering in proportion to the density of states, which in doped crystals missed measurements by more, nearly always falling short, and sometimes had the wrong sign.", "Doping only moves the Fermi level in the static crystal's bands, which is crude at 10²¹ per cm³. Phonon drag and polarons are left out, and whether the crystal can be so doped or so heated isn't calculated.", "The remaining notes are on the crystal's structure and ground state.", "Dy is calculated as trivalent, with its 4f electrons held in the core, so their moment and levels are left out. Its PAW file is pslibrary's, regenerated with an added f projector that was set by agreement with VASP.", "The gap in r²SCAN is usually too narrow, but the 4f levels that are left out, above all Pr's and Tb's, can really lie inside a wide gap, and make the real one narrower still."], "caution": "Some of these results are doubtful; see the notes after them.", "values": {"net_doping_per_cm3": [1e+18, 1e+19, 1e+20, 1e+21], "seebeck_coefficient_microvolt_per_K": {"300 K": [754, 556, 361, 181], "600 K": [841, 642, 444, 249], "900 K": [875, 676, 478, 280]}, "seebeck_coefficient_with_scattering_by_density_of_states_microvolt_per_K": {"300 K": [665, 467, 275, 125], "600 K": [783, 585, 388, 203], "900 K": [835, 636, 439, 245]}, "seebeck_coefficient_by_axis_microvolt_per_K": {"a": {"300 K": [745, 547, 352, 172], "600 K": [830, 631, 433, 238], "900 K": [866, 667, 469, 271]}, "c": {"300 K": [797, 599, 402, 214], "600 K": [874, 676, 478, 279], "900 K": [898, 699, 501, 301]}}, "conductivity_over_relaxation_time_1e18_per_ohm_m_s": {"300 K": [0.0097, 0.097, 0.97, 9.8], "600 K": [0.0094, 0.094, 0.94, 9.4], "900 K": [0.0086, 0.086, 0.86, 8.5]}, "conductivity_over_relaxation_time_by_axis_1e18_per_ohm_m_s": {"a": {"300 K": [0.012, 0.12, 1.2, 12], "600 K": [0.011, 0.11, 1.1, 10], "900 K": [0.0093, 0.093, 0.92, 9.0]}, "c": {"300 K": [0.0052, 0.052, 0.53, 6.1], "600 K": [0.007, 0.07, 0.7, 7.3], "900 K": [0.0072, 0.072, 0.73, 7.3]}}, "fermi_level_below_the_valence_band_top_eV": {"300 K": [-0.15, -0.09, -0.03, 0.04], "600 K": [-0.37, -0.25, -0.13, 0.0], "900 K": [-0.61, -0.43, -0.25, -0.06]}, "conductivity_mass_in_electron_masses": {"300 K": [2.9, 2.9, 2.9, 2.9], "600 K": [3.0, 3.0, 3.0, 3.0], "900 K": [3.3, 3.3, 3.3, 3.3]}, "seebeck_mass_in_electron_masses": {"300 K": [7.5, 7.6, 7.7, 8.1], "600 K": [7.4, 7.4, 7.3, 7.2], "900 K": [6.4, 6.4, 6.4, 6.2]}, "highest_power_factor_over_relaxation_time_1e10_W_per_m_K2_s": {"300 K": 32, "600 K": 58, "900 K": 66}, "doping_at_that_power_factor_per_cm3": {"300 K": 1e+21, "600 K": 1e+21, "900 K": 1e+21}, "seebeck_coefficient_at_that_power_factor_microvolt_per_K": {"300 K": 181, "600 K": 249, "900 K": 280}, "gap_of_these_bands_eV": 6.08}, "structure": {"origin_choice": 2, "cell": {"a": 7.058, "c": 6.285}, "sites": [["Dy", "4a", 0, 0.75, 0.125], ["As", "4b", 0, 0.25, 0.375], ["O", "16h", 0, 0.0684, 0.2005]], "relaxed_in": "r²SCAN", "starting_structure": "a measured one from the Crystallography Open Database"}, "ground_state": {"method": "r²SCAN", "program": "our DFT code", "energy_above_hull_meV_per_atom": 0, "magnetic_order_without_4f_moments": "none"}, "notes_on_the_results": {"notes": ["The bands are r²SCAN's, corrected by a fit to HSE06's own levels at 57 k-points. Near the edges the fit misses a point that is left out of it by about 4 meV, on average.", "The bands have a gap of 6.08 eV, against a gap of 4.83 eV in r²SCAN. The 4f electrons of Dy are held in the core. That leaves out their moments, which would scatter the carriers, and their levels, which may lie in the gap and trap them.", "Within 0.3 eV of their top, the valence bands have maxima at Γ (one valley) and at a point near k = (0, 0, 0.4) (2 valleys, shared by 2 bands, 0.08 eV lower). Here k is in the reciprocal axes of the conventional cell. Valleys with a barrier of under 15 meV between them count as one.", "These bands leave out spin–orbit coupling, which our DFT code can't give with the PAW files that we made to hold 4f in the core. It would change the coefficient wherever it splits or moves a band's edge. In VASP's r²SCAN, the bands have a gap of 4.76 eV with it, and a gap of 4.76 eV without.", "The highest power factor is sought among the dopings of 10¹⁷ to 10²¹ per cm³ that give the coefficient the carriers' own sign, and leave the Fermi level within 0.5 eV of the gap. At 300, 600 and 900 K it is still rising at one of those limits."]}, "run_times": {"this_property": ["Our DFT code, r²SCAN single point with band energies, 5 runs (12 atoms, 4×4×4 k-mesh): from 5 s (bands at 8 k-points) to 11 s (bands at 96 k-points) on 4 vCPUs (AMD EPYC), summing to 41 s.", "Gaussian-process model of a hybrid's correction to the bands, 3 runs: 1 to 2 s each on 4 vCPUs (Intel Xeon), summing to 4 s.", "Our DFT code, HSE06 single point with band energies, 2 runs (12 atoms, 32 k-points, light settings): 1.8 min (bands at 20 k-points) and 4.2 min (bands at 28 k-points) on 16 vCPUs (AMD EPYC).", "BoltzTraP2, band interpolation and Boltzmann transport (12 atoms, 12 bands, 128 irreducible k-points): 6 s on 4 vCPUs (Intel Xeon).", "BoltzTraP2, band interpolation and search for valleys (12 atoms, 12 bands, 128 irreducible k-points): 2 s on 4 vCPUs (Intel Xeon).", "Together these used 99 vCPU-minutes."]}}